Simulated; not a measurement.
{"formula": "Ce3Si2S8Br", "space_group": "C2/c", "property": "effective masses", "method": {"name": "r²SCAN without spin–orbit coupling or phonons, as the bare bands' conductivity masses, averaged over each edge's carriers at 300 K", "program": "The DFT code and BoltzTraP2 26.3.1"}, "notes": ["A carrier's mass is the harmonic mean over directions.", "The distance to the next band is the least at one k-point, among the states within 0.1 eV of the edge.", "A density-of-states mass is that of one band with both spins which would hold as many carriers.", "The moments are held in their order, which a real crystal may have lost at 300 K. Another order, even of nearly the same energy, can halve or double a heavy mass.", "Values are capped at 50 mₑ. A heavier mass is only rough, and the interpolation's noise can make it far too light.", "Coordinates of k are in the reciprocal axes of the conventional cell.", "The remaining notes are on the crystal's structure and ground state.", "r²SCAN leaves the 4f electron of trivalent Ce at the Fermi level, which can make an insulator a metal. A partly filled 4f shell has several states in r²SCAN, and a calculation can end in one that is up to 0.1 eV per atom above the lowest.", "r²SCAN can choose the wrong magnetic order, or give one to a crystal that really has none."], "caution": "Some of these results are doubtful; see the notes after them.", "values": {"electron_mass_mₑ": "over 50", "electron_masses_by_direction_mₑ": {"at 12° from the normal to the ab plane": "over 50", "at 12° from a": "over 50", "along b": "over 50"}, "electron_density_of_states_mass_mₑ": 28, "effective_density_of_conduction_states_at_300_K_per_cm3": 3.7e+21, "conduction_bottom_at": "zone-boundary point k = (1, 0, 0)", "distance_to_the_next_conduction_band_of_its_spin_eV": 0.0, "distance_to_the_conduction_bottom_of_the_other_spin_eV": 0.03, "hole_mass_mₑ": "over 50", "hole_masses_by_direction_mₑ": {"along c": "over 50", "along b": "over 50", "normal to the bc plane": "over 50"}, "hole_density_of_states_mass_mₑ": 25, "effective_density_of_valence_states_at_300_K_per_cm3": 3.1e+21, "valence_top_at": "zone-boundary point k = (0.5, 0.5, 0)", "distance_to_the_next_valence_band_of_its_spin_eV": 0.0, "distance_to_the_valence_top_of_the_other_spin_eV": 0.03}, "structure": {"cell": {"a": 15.817, "b": 7.783, "c": 11.015, "beta": 97.07}, "sites": [["Ce", "4e", 0, 0.1093, 0.25], ["Ce", "8f", 0.1953, 0.3778, 0.6845], ["Si", "8f", 0.1603, 0.0334, 0.0307], ["S", "8f", 0.067, 0.1549, 0.5506], ["S", "8f", 0.1457, 0.2473, 0.1434], ["S", "8f", 0.1489, 0.0924, 0.8421], ["S", "8f", 0.2167, 0.4288, 0.4151], ["Br", "4e", 0, 0.5055, 0.25]], "relaxed_in": "r²SCAN", "starting_structure": "a measured one from the Crystallography Open Database"}, "ground_state": {"method": "r²SCAN", "program": "dft", "energy_above_hull_meV_per_atom": 0, "magnetic_order": "ferrimagnetic", "kind_of_order_is_decided_in_this_method": false}, "notes_on_the_results": {"notes": ["Electrons, whose edge lies at the zone-boundary point k = (1, 0, 0): 140 mₑ at 12° from the normal to the ab plane, 370 at 12° from a and 450 along b, with a harmonic mean of 250. Their density-of-states mass, that of one band with both spins which would hold as many carriers as all their valleys do, is 27.8 mₑ. At the edge's own wavevector, the next band of its spin lies 0.03 eV higher. Among the states within 0.1 eV of the edge, that vertical distance falls to zero. The other spin's edge lies about 0.03 eV higher.", "The valence band comes within 0.02 eV of its top at the zone-boundary point k = (1, 0, 0) too.", "Holes, whose edge lies at the zone-boundary point k = (0.5, 0.5, 0): 230 mₑ along c, 540 along b and 1500 normal to the bc plane, with a harmonic mean of 440. Their band comes within 0.02 eV of that edge at the zone-boundary point k = (1, 0, 0), where the gap counts as direct. Their density-of-states mass, that of one band with both spins which would hold as many carriers as all their valleys do, is 25.0 mₑ. At the edge's own wavevector, the next band of its spin lies 0.03 eV lower. Among the states within 0.1 eV of the edge, that vertical distance falls to zero. The other spin's edge lies about 0.03 eV lower.", "HSE06 puts the conduction bottom at Γ, so the electrons' masses may differ from these.", "HSE06 puts the valence top at Γ, so the holes' masses may differ from these.", "The gap of these bands, 0.96 eV, is well under HSE06's, 3.69, so their edges may be other states than the real ones, or have other shapes.", "The conduction band may be cerium's 4f, which r²SCAN misplaces.", "The interpolation failed our checks on a uniform k-mesh of 100 points, so these masses are from one of 240, with any finer points near the band edges.", "A check of the slopes at some points suggests that the interpolation makes the holes about 8% too light.", "The remaining notes are on the crystal's structure and ground state.", "The magnetic order is undecided, since the lowest states are too close to rank with confidence.", "Beside the open 4f shell of trivalent Ce, the gap in r²SCAN usually opens at the 4f levels, and one of this size was typically a third of HSE06's in our tests."], "on_the_method": {"known_error": "We have no test on magnets or on bands as narrow as its electrons' and holes', whose masses depend strongly on the functional, and whose real carriers often hop as small polarons."}}, "run_times": {"this_property": ["r²SCAN single point with band energies, 12 runs (28 atoms, 64 k-points, spin-polarised): from 9.9 min (bands at 31 k-points) to 28 min (bands at 320 k-points) on 16 vCPUs (AMD EPYC), summing to 3.7 h.", "r²SCAN single point with band energies, with its SCF unconverged, 10 runs (28 atoms, 64 k-points, spin-polarised): from 7.5 min (bands at 60 k-points) to 12 min (bands at 320 k-points) on 16 vCPUs (AMD EPYC), summing to 88 min.", "BoltzTraP2, band interpolation and Boltzmann transport, 2 runs (28 atoms, 24 bands): 5 s (31 irreducible k-points) and 5 s (92 irreducible k-points) on 4 vCPUs.", "Together these used 83 vCPU-hours."]}}